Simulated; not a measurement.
{"material": "amorphous Al₀.₆Be₀.₄O₁.₁₁N₀.₁₂ on 4H-SiC", "family": "amorphous insulators on GaN and silicon carbide", "design": {"channel": "4H-SiC", "host": "Al", "guest": "Be", "share": 0.4, "nitrogen": 0.1}, "what": "one cell of amorphous Al₀.₆Be₀.₄O₁.₁₁N₀.₁₂", "formula": "Al36Be24N8O66", "method": "Quenched from the melt with the learned potential PET-MAD, which also gave the vibrations, and relaxed with its cell in r²SCAN (our DFT code). The gap with vibrations is from one snapshot, so its difference from the gap at rest is noisy. A gap is at Γ. It passes over one filled level for every 20 anions, and up to as many empty ones that are spread over fewer than ten atoms. The optical permittivity is from r²SCAN in VASP.", "check_against_measurements": {"summary": "Barriers for holes were compared with 18 photoemission values from three groups, mostly of simple oxides on GaN. A change of insulator within one group's values was 0.63 eV off, against 1.03 eV for predicting no change, but among the metal oxides alone it was hardly better than predicting no change. Barriers for electrons failed the same check (1.6 eV off, no better than no change), and oxynitrides, the interface's own dipole and the other properties are unchecked.", "properties": {"barrier for holes": {"bar": "missed, with an error in a change of 0.63 eV, where 0.5 was allowed and predicting no change gives 1.03", "least_change_taken_as_resolved": "0.65 eV"}}, "failed": {"barrier for electrons": "an error in a change of 1.63 eV, against a bar of 0.50 and 1.60 for predicting no change"}}, "known_limit": "Against 12 measured cases on GaN and SiC, ten of this method's conduction edges were within about 0.8 eV, as often high as low. MgO's was about 3 eV too low, and that of an oxide of Al and Ti 1.5 eV too high. So a change in the barrier for electrons between insulators was no better than predicting none.", "caveats": ["By our own rule, a cell is partly crystallised if its cations' strongest Bragg peak is over half a perfect crystal's. Glassy ones have 0.15 to 0.4 of it, and some lie between.", "The hybrid's gaps of these glasses can miss those of real films by about 2 eV either way. Silica's is 9.9 eV against a measured 8.9 (Afanas'ev and Stesmans, 2000), and MgO's barriers on GaN are 2.3 eV for holes and 0.1 for electrons, against a measured 1.2 and 2.8 (Supardan and colleagues, 2019)."], "quench_ps": 14.7, "partly_crystallised": false, "density_g_cm3": 2.652, "optical_permittivity_zz": 2.754, "gap_ev": {"r2scan": 4.475, "hse06": 5.472, "dielectric_dependent_pbe0": 7.268, "dielectric_dependent_pbe0_with_vibrations": 7.072}, "cations": {"Al": {"anions_around": 4.167, "median_bond_angstrom": 1.808}, "Be": {"anions_around": 3.333, "median_bond_angstrom": 1.601}}, "largest_force_left_ev_angstrom": 0.028, "structure_from_learned_potential": {"lattice_angstrom": [[11.387, 0.0, 0.0], [0.0, 11.387, 0.0], [0.0, 0.0, 11.387]], "sites_fractional": [["Al", 0.5889, 0.8755, 0.9541], ["Al", 0.1024, 0.1004, 0.7173], ["N", 0.8314, 0.7725, 0.5489], ["O", 0.4202, 0.5016, 0.4496], ["O", 0.4291, 0.0467, 0.4642], ["O", 0.8234, 0.4114, 0.849], ["Be", 0.7573, 0.078, 0.2215], ["Be", 0.7672, 0.2232, 0.4084], ["Al", 0.918, 0.1543, 0.997], ["O", 0.1014, 0.4232, 0.8212], ["O", 0.4236, 0.2984, 0.2505], ["Al", 0.0937, 0.3245, 0.0926], ["O", 0.5258, 0.5727, 0.6733], ["Be", 0.0731, 0.7399, 0.2622], ["O", 0.7402, 0.6617, 0.7714], ["O", 0.1477, 0.562, 0.465], ["Al", 0.8678, 0.6368, 0.2512], ["O", 0.0194, 0.3283, 0.2294], ["Al", 0.9791, 0.2025, 0.3057], ["N", 0.2406, 0.3404, 0.0381], ["O", 0.6355, 0.9798, 0.8484], ["O", 0.4032, 0.9869, 0.7011], ["O", 0.9761, 0.1641, 0.6673], ["Al", 0.7872, 0.9859, 0.9027], ["O", 0.5264, 0.755, 0.8806], ["O", 0.7248, 0.8681, 0.0203], ["N", 0.6256, 0.8281, 0.6602], ["Be", 0.7105, 0.2493, 0.0868], ["Al", 0.5472, 0.5628, 0.0681], ["O", 0.0528, 0.81, 0.9667], ["O", 0.1704, 0.7742, 0.7618], ["Be", 0.6996, 0.3253, 0.5579], ["Al", 0.3685, 0.1484, 0.2042], ["O", 0.3074, 0.8227, 0.9575], ["O", 0.0623, 0.2085, 0.9858], ["Al", 0.4717, 0.9234, 0.3556], ["Be", 0.8165, 0.452, 0.434], ["Al", 0.3311, 0.9642, 0.5572], ["Al", 0.5075, 0.3227, 0.1226], ["O", 0.8285, 0.1574, 0.3116], ["O", 0.8036, 0.9502, 0.2218], ["O", 0.0202, 0.0866, 0.2127], ["Al", 0.1637, 0.0268, 0.2305], ["Al", 0.9813, 0.2598, 0.5521], ["O", 0.6496, 0.3488, 0.1689], ["Be", 0.2737, 0.7024, 0.7249], ["Al", 0.2819, 0.5491, 0.5241], ["Al", 0.0293, 0.5915, 0.0347], ["O", 0.8506, 0.264, 0.0897], ["Al", 0.7927, 0.7967, 0.7048], ["O", 0.8162, 0.1492, 0.8754], ["Be", 0.3568, 0.3391, 0.5556], ["Be", 0.9001, 0.6602, 0.4886], ["Al", 0.6016, 0.707, 0.2951], ["O", 0.4628, 0.7726, 0.2598], ["Al", 0.1819, 0.7428, 0.9164], ["O", 0.3429, 0.635, 0.8244], ["O", 0.056, 0.877, 0.2023], ["O", 0.2781, 0.0178, 0.1334], ["Be", 0.045, 0.4945, 0.5114], ["O", 0.4574, 0.4395, 0.0366], ["O", 0.6453, 0.2312, 0.4528], ["O", 0.6, 0.0956, 0.6344], ["Al", 0.7378, 0.2796, 0.8351], ["N", 0.0688, 0.1827, 0.4382], ["Be", 0.1962, 0.2319, 0.3904], ["Be", 0.5547, 0.2229, 0.697], ["Al", 0.945, 0.962, 0.2682], ["Al", 0.347, 0.6792, 0.2094], ["O", 0.6711, 0.5732, 0.9858], ["O", 0.4818, 0.1933, 0.8136], ["Be", 0.0183, 0.8022, 0.0949], ["Al", 0.3392, 0.9654, 0.0056], ["O", 0.2966, 0.0841, 0.9162], ["O", 0.2195, 0.741, 0.2775], ["O", 0.9525, 0.7257, 0.3703], ["O", 0.9337, 0.5941, 0.9087], ["O", 0.3273, 0.661, 0.614], ["Be", 0.7555, 0.8473, 0.1494], ["Al", 0.5663, 0.9697, 0.7088], ["O", 0.1834, 0.6052, 0.003], ["O", 0.4784, 0.0415, 0.2473], ["O", 0.4911, 0.9569, 0.0358], ["O", 0.6112, 0.6659, 0.4468], ["Be", 0.8961, 0.3811, 0.1752], ["Al", 0.7807, 0.5661, 0.8853], ["Al", 0.5622, 0.5398, 0.5201], ["Be", 0.3897, 0.5676, 0.708], ["O", 0.0803, 0.9805, 0.8124], ["O", 0.6731, 0.1144, 0.1271], ["O", 0.1813, 0.9564, 0.3686], ["Be", 0.5451, 0.061, 0.1229], ["Be", 0.689, 0.4636, 0.227], ["O", 0.4646, 0.181, 0.0667], ["O", 0.8457, 0.3073, 0.486], ["Al", 0.5881, 0.6961, 0.7482], ["O", 0.6721, 0.2982, 0.6956], ["Al", 0.6701, 0.7985, 0.5084], ["O", 0.9138, 0.5307, 0.497], ["O", 0.6164, 0.8793, 0.3902], ["Be", 0.1413, 0.9001, 0.7224], ["Be", 0.5258, 0.2049, 0.9388], ["O", 0.742, 0.733, 0.2264], ["N", 0.2168, 0.2148, 0.7569], ["N", 0.9897, 0.6769, 0.1564], ["O", 0.3156, 0.5212, 0.22], ["Be", 0.4004, 0.7145, 0.9299], ["O", 0.684, 0.451, 0.5021], ["Al", 0.5306, 0.1507, 0.5085], ["O", 0.9198, 0.9993, 0.9922], ["Be", 0.9123, 0.8332, 0.453], ["Al", 0.9701, 0.4407, 0.8844], ["N", 0.8234, 0.4801, 0.2702], ["O", 0.3038, 0.4391, 0.6452], ["Al", 0.2103, 0.2235, 0.9271], ["Be", 0.2482, 0.837, 0.3703], ["O", 0.6397, 0.2723, 0.9575], ["N", 0.1752, 0.9879, 0.6088], ["O", 0.0674, 0.3824, 0.5889], ["O", 0.996, 0.4375, 0.0435], ["O", 0.9566, 0.9552, 0.4244], ["O", 0.3556, 0.8495, 0.4506], ["O", 0.4108, 0.6499, 0.0603], ["O", 0.5858, 0.5636, 0.2209], ["O", 0.2331, 0.1668, 0.278], ["Al", 0.0891, 0.0248, 0.4763], ["Al", 0.1719, 0.3642, 0.7036], ["O", 0.4535, 0.2576, 0.5934], ["Al", 0.304, 0.488, 0.0552], ["Al", 0.352, 0.1209, 0.7744], ["Al", 0.3592, 0.4137, 0.3282], ["O", 0.2804, 0.3297, 0.4377], ["Be", 0.9891, 0.9181, 0.8956], ["O", 0.8634, 0.8863, 0.8065]]}, "structure_after_r2scan": {"lattice_angstrom": [[11.484, 0.102, -0.162], [0.102, 11.187, 0.012], [-0.162, 0.012, 11.484]], "sites_fractional": [["Al", 0.5863, 0.8745, 0.9572], ["Al", 0.0987, 0.1043, 0.7113], ["N", 0.8282, 0.7762, 0.5582], ["O", 0.4169, 0.5122, 0.449], ["O", 0.4261, 0.0531, 0.469], ["O", 0.8272, 0.4002, 0.8593], ["Be", 0.7539, 0.0635, 0.2304], ["Be", 0.7698, 0.2241, 0.4094], ["Al", 0.9253, 0.1391, 0.0163], ["O", 0.099, 0.4238, 0.8221], ["O", 0.4262, 0.2998, 0.255], ["Al", 0.098, 0.3212, 0.1013], ["O", 0.5203, 0.5734, 0.6762], ["Be", 0.098, 0.7582, 0.2122], ["O", 0.7364, 0.6544, 0.7758], ["O", 0.1485, 0.5747, 0.46], ["Al", 0.8682, 0.6468, 0.2443], ["O", 0.0208, 0.3291, 0.2323], ["Al", 0.9658, 0.2107, 0.3155], ["N", 0.2406, 0.3341, 0.0419], ["O", 0.6335, 0.9784, 0.8539], ["O", 0.4015, 0.9831, 0.7033], ["O", 0.9746, 0.177, 0.6605], ["Al", 0.7861, 0.9749, 0.9124], ["O", 0.5241, 0.7543, 0.8804], ["O", 0.7251, 0.8643, 0.0196], ["N", 0.623, 0.8243, 0.6638], ["Be", 0.713, 0.2391, 0.0918], ["Al", 0.5481, 0.5582, 0.0656], ["O", 0.0538, 0.8011, 0.9536], ["O", 0.1676, 0.7726, 0.7586], ["Be", 0.6717, 0.3275, 0.5778], ["Al", 0.3641, 0.153, 0.2015], ["O", 0.3057, 0.8217, 0.956], ["O", 0.0633, 0.2013, 0.9941], ["Al", 0.4733, 0.9289, 0.3602], ["Be", 0.8561, 0.4482, 0.3985], ["Al", 0.3324, 0.9643, 0.5569], ["Al", 0.5095, 0.3211, 0.1312], ["O", 0.8206, 0.1443, 0.3171], ["O", 0.8129, 0.9385, 0.2206], ["O", 0.0108, 0.094, 0.2165], ["Al", 0.1591, 0.0369, 0.2235], ["Al", 0.9935, 0.2677, 0.5433], ["O", 0.6533, 0.3392, 0.1738], ["Be", 0.2739, 0.7062, 0.725], ["Al", 0.2816, 0.5577, 0.5221], ["Al", 0.0259, 0.6058, 0.0318], ["O", 0.8523, 0.2577, 0.0943], ["Al", 0.7885, 0.7903, 0.7096], ["O", 0.8229, 0.134, 0.8918], ["Be", 0.3572, 0.3414, 0.557], ["Be", 0.8803, 0.6612, 0.4854], ["Al", 0.6025, 0.6933, 0.292], ["O", 0.4699, 0.7724, 0.2638], ["Al", 0.1855, 0.7361, 0.9117], ["O", 0.3384, 0.6337, 0.8265], ["O", 0.0669, 0.8933, 0.1835], ["O", 0.2756, 0.0231, 0.132], ["Be", 0.0499, 0.5066, 0.5082], ["O", 0.4559, 0.4356, 0.0387], ["O", 0.6595, 0.2252, 0.474], ["O", 0.5948, 0.0935, 0.6452], ["Al", 0.7418, 0.2682, 0.8471], ["N", 0.077, 0.1822, 0.4368], ["Be", 0.197, 0.236, 0.3861], ["Be", 0.5502, 0.22, 0.707], ["Al", 0.9522, 0.9577, 0.2698], ["Al", 0.3575, 0.6821, 0.2028], ["O", 0.6706, 0.5623, 0.9869], ["O", 0.4743, 0.194, 0.8185], ["Be", 0.9967, 0.8446, 0.0681], ["Al", 0.3378, 0.9631, 0.0102], ["O", 0.2935, 0.0797, 0.9162], ["O", 0.2298, 0.7517, 0.2565], ["O", 0.9116, 0.7287, 0.3706], ["O", 0.9289, 0.5916, 0.9082], ["O", 0.3265, 0.6673, 0.6161], ["Be", 0.7548, 0.8417, 0.148], ["Al", 0.5632, 0.9653, 0.7152], ["O", 0.183, 0.6032, 0.007], ["O", 0.4734, 0.0438, 0.2496], ["O", 0.4894, 0.9523, 0.0411], ["O", 0.6135, 0.6695, 0.4456], ["Be", 0.9039, 0.3846, 0.1659], ["Al", 0.7786, 0.5562, 0.8885], ["Al", 0.5585, 0.5459, 0.5242], ["Be", 0.3874, 0.567, 0.7087], ["O", 0.0709, 0.9806, 0.8008], ["O", 0.6718, 0.1029, 0.1329], ["O", 0.1821, 0.9614, 0.3601], ["Be", 0.5419, 0.0589, 0.1284], ["Be", 0.6952, 0.4583, 0.2231], ["O", 0.4652, 0.1813, 0.0697], ["O", 0.8775, 0.3104, 0.4388], ["Al", 0.5863, 0.6934, 0.7516], ["O", 0.6674, 0.2934, 0.7126], ["Al", 0.6687, 0.8046, 0.5124], ["O", 0.9174, 0.5314, 0.4883], ["O", 0.6178, 0.9033, 0.4066], ["Be", 0.1392, 0.8998, 0.7164], ["Be", 0.5238, 0.2059, 0.9427], ["O", 0.729, 0.7278, 0.2164], ["N", 0.2139, 0.2155, 0.7581], ["N", 0.9815, 0.6998, 0.1474], ["O", 0.3197, 0.524, 0.2173], ["Be", 0.4011, 0.7149, 0.9296], ["O", 0.6709, 0.4469, 0.5204], ["Al", 0.5358, 0.1489, 0.5145], ["O", 0.929, 0.9745, 0.0034], ["Be", 0.9005, 0.8357, 0.456], ["Al", 0.9727, 0.4365, 0.8913], ["N", 0.8307, 0.484, 0.257], ["O", 0.3034, 0.4432, 0.6453], ["Al", 0.206, 0.2205, 0.9291], ["Be", 0.2526, 0.8425, 0.359], ["O", 0.6426, 0.2616, 0.9623], ["N", 0.1774, 0.9881, 0.6072], ["O", 0.0753, 0.3918, 0.5852], ["O", 0.9999, 0.441, 0.0495], ["O", 0.9648, 0.9491, 0.4242], ["O", 0.3565, 0.8518, 0.4457], ["O", 0.419, 0.6543, 0.0596], ["O", 0.5846, 0.5519, 0.2197], ["O", 0.229, 0.178, 0.2692], ["Al", 0.0948, 0.0227, 0.4719], ["Al", 0.1729, 0.37, 0.7061], ["O", 0.4616, 0.2656, 0.5928], ["Al", 0.3012, 0.4822, 0.0577], ["Al", 0.348, 0.1169, 0.7785], ["Al", 0.3612, 0.4179, 0.3302], ["O", 0.2832, 0.3333, 0.4364], ["Be", 0.9873, 0.9066, 0.8774], ["O", 0.8602, 0.8802, 0.8116]]}, "run_times": ["r²SCAN and HSE06 on the channel's crystal in our DFT code (8 atoms): 8 s on 16 vCPUs (Intel Xeon).", "melt, quench and vibrations of the glass with PET-MAD, 6 runs (134 atoms): 3,129 to 3,821 s each on 4 vCPUs (AMD EPYC).", "r²SCAN relaxation of the glass in our DFT code, 6 runs (134 atoms): 123 to 584 s each on 16 vCPUs (Intel Xeon).", "levels of the glass in our DFT code, once with HSE06 and twice with dielectric-dependent PBE0, 6 runs (134 atoms): 179 to 458 s each on 16 vCPUs (Intel Xeon).", "melt and quench of the insulator on the channel with PET-MAD, 10 runs (307 atoms): 661 to 3,464 s each on 16 vCPUs (AMD EPYC, Intel Xeon).", "r²SCAN relaxation of the stack in our DFT code, 10 runs (403 atoms): 183 to 529 s each on 16 vCPUs (Intel Xeon)."]}